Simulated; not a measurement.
{"formula": "Mg3ZnO4", "space_group": "Cm", "property": "point defect", "of": {"defect": "interstitial O"}, "method": {"name": "r²SCAN supercell at one k-point, searched from several starting structures in PBEsol, relaxed in VASP, given its energies by single points in our DFT code, corrected for its size, and set against HSE06's band edges", "program": "VASP 6.6.1 for the supercells' structures, with our DFT code for their energies, our DFT code for the band edges and the permittivity, and pydefect 0.10.1 for the correction", "known_error": "This sort of defect wasn't checked systematically, but donors' levels deeper than 0.1 eV were 0.4 eV from measured ones on average, and anion vacancies' 0.6 eV; formation energies were 0.5 eV off for Schottky and Frenkel pairs, nearly all in halides, and a like calculation of neutral oxygen vacancies was 0.8 eV off. All those tests but the oxygen vacancies' had VASP's energies for the supercells, and not our DFT code's. The cells weren't relaxed again in our DFT code, which would usually change the energies only slightly. A capture's relaxation and emission peak are more sensitive to that."}, "notes": ["Charges from +2 to −2 were calculated, in a supercell of 72 atoms whose images lie 9.8 Å apart. There, at one mean-value k-point, away from Γ, VASP relaxed 19 defect structures with PBEsol, and then, with r²SCAN, the best at each charge that the defect held. A relaxation stops, often at its first step in the second functional, once it is predicted to gain under 4 meV more in the first or 8 meV in the second, and that gain is counted. One that runs out of steps may have up to 50 meV left. The size correction (after Kumagai and Oba) uses a static permittivity of 5.9 to 7.2 by axis.", "The remaining notes are on the crystal's structure and ground state.", "The gap in r²SCAN is typically 20 to 30% too narrow, by our tests."], "caution": "Some of these results are doubtful; see the notes after them.", "values": {"host_band_gap_eV": 4.32, "stable_charges": [1, 0, -1, -2], "transition_levels": [{"charges": "+1/0", "above_valence_band_eV": 0.95, "below_conduction_band_eV": 3.37}, {"charges": "0/-1", "above_valence_band_eV": 2.98, "below_conduction_band_eV": 1.34}, {"charges": "-1/-2", "above_valence_band_eV": 3.13, "below_conduction_band_eV": 1.19}], "formation_energy_with_fermi_level_at_valence_band_top_eV": {"+1": 1.59, "0": 2.55, "-1": 5.53, "-2": 8.66}, "formation_energy_with_fermi_level_in_mid_gap_eV": 2.55, "growth_for_these_energies": {"favours_the_defect": "most", "chemical_potentials_from_elements_at_0_K_eV": {"O": -1.1}, "in_equilibrium_with": ["the phases into which the crystal would decompose, in its place", "O₂ gas at 1000 K and 1 bar"]}, "opposite_growth": {"chemical_potentials_from_elements_at_0_K_eV": {"O": -3.27}, "in_equilibrium_with": ["the phases into which the crystal would decompose, in its place", "elemental Zn", "solid MgO from the Materials Project"], "adds_to_formation_energy_eV": 2.17}, "unpaired_electrons": {"+1": 1, "0": 0, "-1": 1, "-2": 0}, "capture_of_a_carrier": {"charge_before": -1, "captures": "hole", "zero_phonon_line_eV": 2.98, "relaxation_energy_eV": null, "mean_phonon_energy_meV": null, "huang_rhys_factor": null, "classical_barrier_to_nonradiative_capture_eV": null, "emission_peak_if_radiative_eV": null, "emission_width_at_300_K_eV": null}}, "structure": {"cell": {"a": 11.656, "b": 3.274, "c": 5.655, "beta": 119}, "sites": [["Mg", "2a", 0, 0, 0], ["Mg", "2a", 0.2488, 0, 0.915], ["Mg", "2a", 0.498, 0, 0.5028], ["Zn", "2a", 0.7461, 0, 0.4172], ["O", "2a", 0.0554, 0, 0.723], ["O", "2a", 0.3032, 0, 0.3046], ["O", "2a", 0.5503, 0, 0.2197], ["O", "2a", 0.8053, 0, 0.8086]], "relaxed_in": "r²SCAN", "starting_structure": "an ordered model of a disordered alloy, made by putting other elements into a structure from the Materials Project or the Crystallography Open Database and relaxing it with the learned potential PET-OMat"}, "ground_state": {"method": "r²SCAN", "program": "our DFT code", "energy_above_hull_meV_per_atom": 82, "magnetic_order": "none"}, "notes_on_the_results": {"notes": ["Aligned by the mean electrostatic potential, HSE06's valence-band top lies 0.88 eV below r²SCAN's, and its conduction-band bottom 0.25 eV above r²SCAN's, whose gap is 3.20 eV with the supercell's settings. Unless it is said below, a deep level stays put while those edges move, so its depth changes by that edge's shift.", "The formation energies and levels are from single points in our DFT code with r²SCAN, at the same k-point, on the structures that VASP relaxed: the perfect cell's and the defect's at charges of +2, +1, 0, −1 and −2. The elements' energies are our DFT code's too, as the chemical potentials are. The structures, the spins, the orbitals that decide which states count and the relaxation that follows a capture are VASP's. So are r²SCAN's own gap and band edges above, and the energy by which the perfect crystal traps a carrier, which therefore compares only roughly with the energies here.", "At a charge of −2, it has 1 Zn at 1.90 Å and 4 Mg at 2.12 Å, and one O atom has moved 0.9 Å away from it. At a charge of −1, with one unpaired electron and 88% of the atoms' spin on two O, it has 1 Zn at 1.90 Å, 2 Mg at 2.05 Å and 1 O at 2.14 Å, and one O atom has moved 0.9 Å away from it. At a charge of 0, it has 1 O at 1.53 Å, and one O atom has moved 0.8 Å away from it. At a charge of +1, with one unpaired electron and 65% of the atoms' spin on two O, it has 1 O at 1.40 Å, and one O atom has moved 0.8 Å away from it.", "These energies put the crystal 82 meV per atom above its competing phases of other formulas, so it is taken as level with them, which narrows the chemical potentials' range or fixes them. From its element at 0 K, whatever else that would form, it costs 1.10 eV less.", "At a charge of −1 the defect can capture a hole from the valence-band top, which frees 2.98 eV. The energy that the atoms then give to phonons is uncertain, since before they move the captured carrier may lie partly in a band, so it isn't given, and nor is what follows from it. Any error in HSE06's gap passes into these energies. The hole is taken from its band's edge, though by this method it first traps itself in this crystal, by 0.32 eV, which would lower the zero-phonon line by as much.", "With the Fermi level at the valence-band top, the formation energy is 3.38 eV at a charge of +2. By these runs that charge is never stable, and in a larger cell the defect may not keep it.", "O₂ is taken as no richer than at 1000 K and 1 bar, and all else is at 0 K. No growth is in equilibrium with so unstable a crystal. Its own atoms' chemical potentials are on average 0.08 eV higher than those that are used, and one element's may be several times that, which would shift the formation energies, but not the levels.", "The charge −1 is stable by only 0.08 eV, which is within this method's error, so it may not be stable at all. Each charge's spin was chosen in PBEsol, at a k-point that splits degenerate levels, so a higher one may be the true one. Only its likeliest places were calculated, so a lower one may have been missed. Only the nearest neighbours are listed, so longer bonds may be left out. HSE06 often makes so wide a gap too narrow, by a few tenths of an eV or, in the widest, by over 2 eV, so levels may lie further from one edge or both than is given, and one just inside the true gap may be missed. The edges' error also passes into the formation energies of charged states, and of those with a shallow or localised carrier.", "The remaining notes are on the crystal's structure and ground state.", "Another structure of this formula, one from the Materials Project in space group Pm-3m, lies 60 meV per atom below the crystal."]}, "run_times": {"this_property": ["Our DFT code, r²SCAN single point, 7 runs: from 5 s (8 atoms, 96 k-points) to 67 s (73 atoms, 1 k-point, spin-polarised, charged cell) on 4 vCPUs, summing to 5.2 min.", "Our DFT code, HSE06 single point (8 atoms, 48 k-points): 14 s on 16 vCPUs (AMD EPYC).", "Our DFT code, r²SCAN single point with band energies (8 atoms, 225 k-points, bands at 4 k-points): 7 s on 4 vCPUs (AMD EPYC).", "Our DFT code, r²SCAN DFPT Γ-point phonons, permittivity and Born charges with their ground state (8 atoms, 96 k-points, further k-points of its own for the field's response): 18 s on 16 vCPUs (Intel Xeon).", "pydefect, finite-size charge corrections, 18 runs: 2 to 3 s each on 4 vCPUs, summing to 39 s.", "Its runs, timed or not, include those on the perfect crystal, and any on an element, but not those behind its hull of competing phases."]}}